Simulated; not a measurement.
{"step": "C2H5* → C2H4* + H*", "face": "θ-CuAl₂(101)", "about": "Part of a network of reactions for the thermal atomic layer deposition of CuAl2 on itself. The slab was cut from the crystal at rev-vdW-DF2's lattice (a = 6.044, c = 4.870 Å), and is 6.3 Å thick, with its lowest 42% of atoms held and Al and Cu outermost. In rev-vdW-DF2 its surface energy is 20% above that of the lowest face that was tried, (001), at chemical potentials midway between those of the film's equilibria with its two neighbouring solids. In rev-vdW-DF2's tests of this slab with Cl, CO and an adatom, a finer k-mesh than the energies' moved an energy of adsorption by up to 0.03 eV (2.5%), a wider cell (where the site was the same) by 0.01 eV (1.1%), and more held layers by 0.11 eV (10.4%), where the percentages are of those energies' mean size. By rev-vdW-DF2's static energies this ending would take up more Al even at the film's Al-poor limit, so a lone fragment here binds to a face that would probably be partly covered. The film is taken to be this form of the crystal, though it may grow in another, or be amorphous.", "method": "Plane-wave PAW DFT in our DFT code. rev-vdW-DF2 made the structures and vibrations, from starts that learned potentials proposed, and r²SCAN+rVV10, optB88-vdW and RPBE are single points on those structures. optB88-vdW is close kin to rev-vdW-DF2, so their agreement shows little, and RPBE has no dispersion, so it binds large fragments too weakly. A star marks what is adsorbed. Each fragment is alone in its cell on a clean face, where a film that grows is crowded and rough. Energies are electronic, with no zero-point energy unless they say so. The slab is Al48Cu24, with its lowest 30 atoms held, in a cell of 1.41 nm² by 22.5 Å, with a dipole correction. Its k-mesh is 2×2 shifted for structures and 3×3 shifted for energies, which are extrapolated from a Gaussian smearing of 0.2 eV. Each energy had a search for lower electronic states. rev-vdW-DF2's also tested for a magnet, and the other methods have spin only where it found one. Wavenumbers are with the slab held still, so by the reduced mass the stretch of a bond to one of its atoms is too low, by up to about half where that atom is much the lighter. Reactants and products are each at their lowest found, and apart, from runs that aren't among those timed here. Atoms count as bonded within 1.22 times the sum of their covalent radii plus 0.1 Å, and hollows of different stacking aren't told apart.", "search": "The learned potential PET-MAD began 18 scans and 40 guesses with the bonds half made, and refined the lowest, which it also tried at 24 other places. Another learned potential climbed from 32 copies of the lowest tops. DFT tried 4 of the lowest paths, and a lower one may exist. Moves between sites and conformers are taken to be faster than the step. One calculator jumped between all these structures, which is the likely cause of any warning on its trajectory's energy.", "known_errors": ["Against 15 barriers of small molecules on Ru, Rh, Ir and NiAl, derived from measurements (three are those of functionals that match molecular beams, one of them RPBE), the mean absolute error was 0.41 eV (46% of the mean size) in rev-vdW-DF2, 0.50 (55%) in r²SCAN+rVV10, 0.35 (39%) in optB88-vdW and 0.16 (18%) in RPBE. On average rev-vdW-DF2 put the 7 from the gas 0.56 eV (77%) too low, the 5 splittings on the surface 0.29 eV (31%) too low and the 3 recombinations 0.28 eV (22%) too high. In rev-vdW-DF2, 29 differences between them of over 0.2 eV (0.87 on average) were 58% off, and 86% had the right sign. So rev-vdW-DF2 missed our pass mark (0.2 eV and 25%, with differences under 50% off and 85% right in sign). RPBE met it. Trends between faces are barely tested. No measured case had a halogen, a precursor or a large ligand, or was on Mo or a silicide.", "A random 162 steps were searched again on PET-MAD alone, about three times as hard and from another seed. In rev-vdW-DF2 its top was over 0.1 eV lower (about 14% of a typical barrier) in 24, and that much higher in 11. Only 10 of the lower ones were converged saddles that lead to the products, and those were at most 0.5 eV lower.", "As a test of the program alone, VASP made r²SCAN+rVV10 single points on the same structures for 1099 steps of smaller fragments without spin. Its barriers differed from our DFT code's by a mean 0.004 eV (0.6% of their mean size), and by at most 0.03."], "outcome": "The top is a saddle that was converged on DFT's forces, with a negative curvature along its mode. DFT relaxations from its two sides gave the structures before and after it. Those could stop at 0.05 eV/Å, so either may be a shelf and no true minimum.", "top_above_the_reactants_eV": {"rev-vdW-DF2": 1.35, "r²SCAN+rVV10": 1.48, "optB88-vdW": 1.39, "RPBE": 1.42, "range": "0.13 eV, 9% of their mean size (0.13 eV without RPBE)"}, "reaction_energy_eV": {"rev-vdW-DF2": 0.65, "r²SCAN+rVV10": 0.65, "optB88-vdW": 0.63, "RPBE": 0.85, "range": "0.22 eV, 32% of their mean size (0.02 eV without RPBE)", "signs": "agree"}, "rates": {"about": "By transition-state theory, at kT/h over the highest in free energy of the top and the two sides, with no tunnelling, diffusion or count of equivalent paths. Where two fragments meet, a constant is per site, and is to be multiplied by both coverages. The adsorbate's atoms vibrate harmonically on a rigid slab, with imaginary modes and those under 50 cm⁻¹ raised to that, which understates the entropy of what is loosely bound.", "°C": [200, 300, 400], "forward": {"rev-vdW-DF2_zero_point_change_to_the_top_eV": -0.15, "rev-vdW-DF2_prefactor_over_the_top_at_300_°C_per_s": "2.1e+12", "log10_rate_constant_per_s": {"rev-vdW-DF2": [-0.5, 1.8, 3.4], "r²SCAN+rVV10": [-1.9, 0.6, 2.4], "optB88-vdW": [-0.9, 1.4, 3.1], "RPBE": [-1.3, 1.1, 2.9], "range": [1.4, 1.2, 1.0], "range_without_RPBE": [1.4, 1.2, 1.0]}}, "backward": {"rev-vdW-DF2_zero_point_change_to_the_top_eV": 0.0, "rev-vdW-DF2_prefactor_over_the_top_at_300_°C_per_s": "2.0e+13", "log10_rate_constant_per_s": {"rev-vdW-DF2": [5.7, 7.1, 8.1], "r²SCAN+rVV10": [4.4, 6.0, 7.1], "optB88-vdW": [5.1, 6.6, 7.7], "RPBE": [7.1, 8.3, 9.1], "range": [2.7, 2.3, 2.0], "range_without_RPBE": [1.3, 1.1, 1.0]}}}, "in_rev-vdW-DF2": {"apart": {"C2H5*": "C to 1 Al", "C2H4*": "C to 1 Al (×2)", "H*": "H to 1 Al and 1 Cu"}, "along_the_path": {"before": {"eV_against_the_top_on_the_structures_mesh": -1.34, "parting_C4–H6_Å": 1.1, "bonded": "C to 1 Al"}, "top": {"eV_against_the_top_on_the_structures_mesh": 0.0, "parting_C4–H6_Å": 1.7, "bonded": "C to 1 Al (×2); H to 1 Al and 1 Cu"}, "after": {"eV_against_the_top_on_the_structures_mesh": -0.44, "parting_C4–H6_Å": 3.13, "bonded": "H to 1 Al and 1 Cu"}}, "at_the_top": {"bonds_to_the_slab_Å": {"C1–Al(s)": [2.13], "C4–Al(s)": [2.49], "H6–Cu(s)": [1.7], "H6–Al(s)": [1.91]}, "own_bonds_Å": {"C1–H2": 1.09, "C1–H3": 1.09, "C1–C4": 1.42, "C4–H5": 1.09, "C4–H7": 1.09}, "bader_charge_e": -0.75, "bader_charges_e": {"C1": -0.46, "H2": 0.03, "H3": 0.04, "C4": -0.09, "H5": 0.06, "H6": -0.39, "H7": 0.06}, "work_function_eV": {"clean": 4.6, "with_it": 4.27}, "d_band_centre_of_the_bonded_atoms_when_clean_eV": -3.3, "largest_move_of_a_slab_atom_Å": 0.46, "wavenumbers_cm-1": "677i 72 106 125 265 383 572 742 807 829 978 1064 1125 1195 1250 1396 1455 3004 3036 3096 3128", "structure_Å": "C1 0.00 0.00 2.03; H2 0.99 0.44 1.87; H3 -0.77 0.68 2.40; C4 -0.07 -1.36 2.40; H5 -0.94 -1.74 2.95; H6 -0.51 -2.28 1.03; H7 0.83 -1.97 2.48; Al(s) -0.76 -0.62 0.13; Cu(s) 0.25 -3.02 -0.29"}}, "run_times": ["a search for a fragment's poses with the learned potential PET-MAD (79 atoms): 240 s on 16 vCPUs (AMD EPYC).", "a search for a step's saddles with the learned potential PET-MAD (79 atoms): 1,134 s on 16 vCPUs (Intel Xeon).", "rev-vdW-DF2 search for a saddle and its ends in our DFT code, with the learned potential PET-MAD choosing the steps, 2 runs (79 atoms): 498 to 562 s each on 16 vCPUs (AMD EPYC, Intel Xeon).", "rev-vdW-DF2 relaxation of a slab in our DFT code (72 atoms): 53 s on 16 vCPUs (Intel Xeon).", "rev-vdW-DF2 single point on a slab in our DFT code, with a search for lower electronic states, 3 runs (72 to 79 atoms): 18 to 426 s each on 16 vCPUs (AMD EPYC, Intel Xeon).", "r²SCAN+rVV10 single point on a slab in our DFT code, with a search for lower electronic states, 2 runs (72 to 79 atoms): 152 to 360 s each on 16 vCPUs (Intel Xeon).", "optB88-vdW single point on a slab in our DFT code, with a search for lower electronic states, 2 runs (72 to 79 atoms): 28 to 86 s each on 16 vCPUs (AMD EPYC, Intel Xeon).", "RPBE single point on a slab in our DFT code, with a search for lower electronic states, 2 runs (72 to 79 atoms): 21 to 51 s each on 16 vCPUs (AMD EPYC).", "searches for saddles and their ends with a learned potential, and not DFT (79 atoms): 20 s on one shared H100.", "rev-vdW-DF2 force constants of an adsorbate by finite differences in our DFT code, 2 runs (79 atoms): 283 to 303 s each on 16 vCPUs (AMD EPYC)."]}